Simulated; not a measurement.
{"formula": "SmTl3", "space_group": "Pm-3m", "property": "surface energy and work function", "of": {"face": "(1 1 1)", "termination": "SmTl3, with SmTl3 at 2.75 Å beneath it as cut"}, "method": {"name": "r²SCAN on a slab", "program": "our DFT code", "known_error": "In our r²SCAN tests, work functions were 0.2 eV too low on average and up to 0.7 (37 faces of 16 crystals), and five elements' mean surface energies within 21% of measurement; compounds' are untested."}, "notes": ["The surface stress is rough: in our test on one face of a metal, it went from 0.8 to 1.9 N/m with the mesh and the thickness.", "The cut breaks 15.3 Sm–Tl (3.37 Å) and 15.3 Tl–Tl (3.37 Å) bonds per nm², for the two new faces together.", "The slab is bare and stoichiometric. A learned potential (PET-OMat) chose its cut and starting positions, from which r²SCAN relaxed it. A reconstruction may have been missed, and no other thickness was tried.", "The values leave out spin–orbit coupling.", "The remaining notes are on the crystal's structure and ground state.", "Sm is calculated as trivalent, with its 4f electrons held in the core, so their moment and levels are left out. Its PAW file is pslibrary's, regenerated with an added f projector that was set by agreement with VASP.", "The ground state's values with spin–orbit coupling are our DFT code's without it, plus the changes that VASP finds in r²SCAN, since our DFT code can't add it with our PAW files that hold 4f electrons in the core."], "values": {"surface_energy_J_per_m2": 0.6, "work_function_eV": 3.74, "tensile_surface_stress_averaged_over_directions_N_per_m": 1.5, "outer_atoms_move_out_from_slab_middle_A": {"Sm": -0.19, "Tl": 0.21}}, "structure": {"cell": {"a": 4.762}, "sites": [["Sm", "1a", 0, 0, 0], ["Tl", "3c", 0, 0.5, 0.5]], "relaxed_in": "r²SCAN", "starting_structure": "a measured one from the Crystallography Open Database", "slab": {"atoms": 24, "thickness_A": 16.5, "surface_cell": {"a": 6.73, "b": 6.73, "gamma": 60.0}}}, "ground_state": {"method": "r²SCAN", "program": "our DFT code", "energy_above_hull_meV_per_atom": 0, "magnetic_order_without_4f_moments": "none"}, "notes_on_the_results": {"notes": ["The remaining notes are on the crystal's structure and ground state.", "An estimate puts this formula's other structure higher. It rests on a stored DFT result in VASP's r²SCAN+rVV10, shifted by a fit to the scale of our DFT code's r²SCAN. Only the shift depends on a structure that a learned potential relaxed.", "Spin–orbit coupling takes the ground state's density of states at the Fermi level from 0.47 to 0.57 per eV per atom."]}, "run_times": {"this_property": ["The learned potential PET-OMat, first guess at the structure, which DFT may not use (4 atoms): 7 s on 4 vCPUs (Intel Xeon).", "The learned potential PET-OMat, screening and relaxations of candidate slabs, 3 runs (at most 112 atoms): from 23 s (1 face) to 61 s (9 faces) on 16 vCPUs, summing to 1.9 min.", "Our DFT code, r²SCAN relaxation in a fixed cell, 4 runs (cell with vacuum): from 15 s (12 atoms, 64 k-points, 5 steps) to 58 s (40 atoms, 24 k-points, 6 steps) on 16 vCPUs (AMD EPYC), summing to 2.4 min.", "Our DFT code, r²SCAN single point, 3 runs (cell with vacuum): from 14 s (24 atoms, 81 k-points) to 41 s (40 atoms, 54 k-points) on 16 vCPUs (AMD EPYC), summing to 85 s.", "Our DFT code, r²SCAN single point, 5 runs: from 14 s (4 atoms, 2,016 k-points) to 51 s (8 atoms, 1,080 k-points) on 4 vCPUs (AMD EPYC), summing to 2.7 min.", "Together these used 1.7 vCPU-hours.", "These runs were for 4 cuts of its faces together."]}}